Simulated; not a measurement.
{"formula": "FeCo4Ga3", "space_group": "P4/mmm", "property": "magnetic ground state among collinear orders", "method": {"name": "r²SCAN", "program": "dft", "known_error": "On metals of V to Ni other than oxides and halides in our tests, it told rightly whether a magnet has a net moment or is an antiferromagnet in 82 of 96, made strong magnets' net moments 14% too large on average, and gave moments to 13 of 22 that have no magnetic order. Its competing phases and elements may have used one too. Put on one zero, their energies agreed within 0.13 meV per atom in nine of ten, but about one magnetic run in fifty ended in another state."}, "notes": ["The moments are spins alone, and a site's is that within a sphere whose radius is about 0.4 of its atom's shortest bond.", "A label such as Co1 counts that element's sites, in the structure's order.", "r²SCAN puts the magnetic metals Cr, Fe and Co too low in energy beside many of their compounds, so one that has been made can seem unstable, most of all where that element is among its competing phases.", "r²SCAN can give a metal moments that are too large, or that the real one lacks, and can choose the wrong order."], "caution": "Some of these results are doubtful; see the notes after them.", "structure": {"cell": {"a": 2.886, "c": 11.176}, "sites": [["Fe", "1a", 0, 0, 0], ["Co", "2h", 0.5, 0.5, 0.1212], ["Co", "2h", 0.5, 0.5, 0.3747], ["Ga", "1b", 0, 0, 0.5], ["Ga", "2g", 0, 0, 0.2489]], "relaxed_in": "r²SCAN", "starting_structure": "a calculated one from the Alexandria database"}, "values": {"magnetic_order": "antiferromagnetic", "kind_of_order_is_decided_in_this_method": true, "net_moment_μB_per_formula_unit": 0.0, "site_moments_μB": {"Fe": [3.09, -3.09], "Co1": [1.5, -1.5], "Co2": [0.76, -0.76]}, "list_of_orders": [{"order": "the ground state's order (spins opposed in none of the Co1–Fe pairs at 2.44 Å, none of the Co1–Co1 pairs at 2.76 Å and all at 8.70 Å)", "energy_meV_per_magnetic_atom": -6.6}, {"order": "parallel spins on Fe and Co1 with Co2 opposed", "energy_meV_per_magnetic_atom": -4.5}, {"order": "parallel spins", "energy_meV_per_magnetic_atom": 0}]}, "ground_state": {"method": "r²SCAN", "program": "dft", "energy_above_hull_meV_per_atom": 18}, "notes_on_the_results": {"notes": ["By their coarse meshes of k-points, the list's energies can be several meV off.", "Spins are parallel out to 2.71 Å, and opposed in all of the Co2–Co2 pairs at 2.80 Å and in all of the Co1–Co2 pairs at 2.83 Å.", "This is the lowest state found from 14 collinear starts. The list's distances and energies, per Fe or Co atom, are from rougher runs with fewer k-points, on the structure relaxed from parallel spins. With the two compared states relaxed and with the full k-points, this state lies 9.7 meV per Fe or Co atom below the state whose large Fe and Co spins are parallel. The list leaves out further states, from +145 up."]}}